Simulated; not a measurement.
{"formula": "PtAu(SO4)2", "space_group": "C2/m", "property": "a calculation that gave no result", "of": {"calculation": "magnetocrystalline anisotropy", "settings": {"functional": "r2SCAN", "self-consistent": false}}, "method": {"name": "magnetocrystalline anisotropy, for the crystal as relaxed in r²SCAN", "program": "dft"}, "notes": ["The remaining notes are on the crystal's structure and ground state.", "With spin–orbit coupling a gap in r²SCAN is usually too narrow, so it needn't be nearer the real one than the gap without.", "The magnetic orders were compared without spin–orbit coupling, which is strong on Pt, and can change which is lowest.", "r²SCAN can choose the wrong magnetic order, or give one to a crystal that really has none."], "caution": "The crystal's structure or ground state is in some doubt; see the notes after the results.", "structure": {"cell": {"a": 8.718, "b": 5.131, "c": 8.217, "beta": 105.29}, "sites": [["Pt", "2a", 0, 0, 0], ["Au", "2c", 0, 0, 0.5], ["S", "4i", 0.3305, 0, 0.7973], ["O", "4i", 0.2368, 0, 0.6201], ["O", "4i", 0.2453, 0, 0.9262], ["O", "8j", 0.0625, 0.2645, 0.1878]], "relaxed_in": "r²SCAN", "starting_structure": "a calculated one from the Alexandria database"}, "ground_state": {"method": "r²SCAN", "program": "dft", "energy_above_hull_meV_per_atom": 83, "magnetic_order": "antiferromagnetic"}, "notes_on_the_results": {"notes": ["The anisotropy is not settled, since second variation couldn't be solved, and self-consistent runs alone aren't made for an order of so low a symmetry. The finest k-mesh has 60 points, with a smearing of 0.05 eV.", "The remaining notes are on the crystal's structure and ground state.", "Without a U, the gap in r²SCAN of a compound with moments on an open d shell can be several times too narrow."]}, "run_times": {"this_calculation": ["r²SCAN single point with force-theorem magnetic anisotropy, stopped by an error (24 atoms, 60 k-points, spin-polarised): 38 s on 16 vCPUs (AMD EPYC).", "r²SCAN single point (24 atoms, 60 k-points, spin-polarised): 15 s on 16 vCPUs (AMD EPYC).", "pymatgen, Ewald sums of magnetic dipoles: 1 s on 4 vCPUs (AMD EPYC).", "Together these used 14 vCPU-minutes."]}}